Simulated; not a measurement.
{"material": "amorphous TiO₂ on Ge₇Sn", "family": "amorphous insulators on silicon, germanium and other cubic channels", "design": {"channel": "Ge7Sn", "host": "Ti", "guest": null, "share": 0.3, "nitrogen": 0}, "what": "one periodic stack of amorphous TiO₂ and Ge₇Sn(001), with two interfaces", "formula": "Sn12Ti44Ge76O104", "method": "A stack is periodic, with two abrupt interfaces on Ge₇Sn(001), and has no native oxide, interlayer, hydrogen or fixed charge. The insulator has just enough extra anions to take the electrons of the faces' cut bonds. The channel is an unstrained, ordered cell of eight atoms, and not a random alloy. The insulator was melted and quenched between the faces by the learned potential PET-MAD, with every mass set to 25 u, under restraints that keep the channel whole, its back bonds free of anions, the anions apart and the film unpolarised. Then r²SCAN relaxed it for up to about eight steps at one k-point, with the channel's inner planes held, and lined up the two sides by the potentials at their atoms. The insulator's edges are medians over 6 cells of the glass alone, which PET-MAD quenched and r²SCAN relaxed. They are from PBE0 with 1/ε∞ of exact exchange, in one snapshot of PET-MAD's zero-point and 300 K vibrations. The channel's edges are HSE06's at r²SCAN's lattice, with the valence edge raised as spin–orbit coupling raises r²SCAN's. The code is our DFT code, but for the channel's lattice and spin–orbit shift and the glass's ε∞, which are VASP's.", "check_against_measurements": {"summary": "This method failed its check, against internal photoemission from one group on 12 channels and photoemission from seven groups on silicon. Between channels, a change in the insulator's conduction edge over the channel's valence edge was 0.68 eV off (root mean square), where 0.5 was allowed and predicting no change gives 0.70. A change of insulator was 0.69 eV off for electrons, against 0.64, and 0.87 for holes, against 0.92. Without silica, both were about twice as far off as predicting no change. Against internal photoemission, the conduction edges of insulators other than silica lay 0.5 eV too low on silicon, on average, and 0.5 eV too high on germanium. Barriers for holes were 0.7 eV too high on average, and Al₂O₃'s and HfO₂'s on silicon 0.9 to 2.3 eV too high. Nine of the alloy channels weren't compared, SiGe among them. The channel's gap, which the barrier for electrons subtracts, is unchecked, as are the density, the permittivity and the bonds.", "properties": {}}, "caveats": ["The potential feels no long-range field, and it sets where the ions near the interface end up, and so the interface's dipole. Melting eight pairs again in r²SCAN moved their mean barriers by up to 0.7 eV, and the standard errors leave that out.", "A stack has a gap if r²SCAN gives it over 0.3 eV at its one k-point. The others are averaged in, and the mean is unsound if they are the majority.", "By our own rule, a cell is partly crystallised if its cations' strongest Bragg peak is over half a perfect crystal's. Glassy ones have 0.15 to 0.4 of it, and some lie between.", "The hybrid's gaps of these glasses can miss those of real films by about 2 eV either way. Silica's is 9.9 eV against a measured 8.9 (Afanas'ev and Stesmans, 2000)."], "caution": "Some of these results are doubtful; see the notes after them.", "this_stack": {"electron_barrier_ev": 1.241, "hole_barrier_ev": 3.4, "r2scan_gap_at_one_k_point_ev": 0.667}, "mean_of_all_stacks": {"electron_barrier_ev": 1.301, "hole_barrier_ev": 3.34, "percent_with_a_gap": 90.0}, "partly_crystallised": false, "strongest_bragg_peak_of_the_cations": 0.233, "mean_atom_of_the_channel_faces": {"bonds_to_insulator_anions": 2.062, "bonds_to_insulator_cations": 0.125, "bonds_along_the_face": 0.125, "share_with_under_four_bonds": 0.0}, "largest_force_left_ev_angstrom": 0.101, "quench_ps": 14.1, "structure_from_learned_potential": {"lattice_angstrom": [[11.592, 0.0, 0.0], [0.0, 11.592, 0.0], [0.0, 0.0, 31.567]], "sites_fractional": [["Ge", 0.0367, 0.0127, 0.4557], ["Ge", 0.2203, 0.2507, 0.46], ["Ge", 0.0583, 0.5506, 0.4645], ["Ge", 0.2502, 0.7605, 0.4512], ["Ge", 0.4625, 0.9529, 0.4632], ["Ge", 0.7263, 0.2496, 0.4737], ["Ge", 0.5323, 0.5108, 0.4577], ["Ge", 0.7104, 0.7458, 0.456], ["Ge", 0.1193, 0.389, 0.4146], ["Sn", 0.38, 0.1304, 0.4199], ["Ge", 0.1319, 0.8817, 0.4059], ["Sn", 0.3759, 0.613, 0.4123], ["Ge", 0.6409, 0.3733, 0.4144], ["Sn", 0.857, 0.1177, 0.4231], ["Ge", 0.6043, 0.8755, 0.4103], ["Sn", 0.8821, 0.6334, 0.42], ["Ge", 0.9922, 0.2522, 0.3721], ["Ge", 0.2573, 0.0074, 0.3659], ["Ge", 0.0024, 0.7551, 0.3667], ["Ge", 0.2433, 0.4916, 0.3654], ["Ge", 0.5083, 0.2563, 0.3695], ["Ge", 0.7407, 0.9949, 0.3688], ["Ge", 0.4978, 0.7471, 0.3647], ["Ge", 0.757, 0.5016, 0.3687], ["Ge", 0.125, 0.125, 0.3228], ["Ge", 0.375, 0.375, 0.3228], ["Ge", 0.125, 0.625, 0.3228], ["Ge", 0.375, 0.875, 0.3228], ["Ge", 0.625, 0.125, 0.3228], ["Ge", 0.875, 0.375, 0.3228], ["Ge", 0.625, 0.625, 0.3228], ["Ge", 0.875, 0.875, 0.3228], ["Ge", 0.0041, 0.9959, 0.2785], ["Ge", 0.2459, 0.2541, 0.2785], ["Ge", 0.0041, 0.4959, 0.2785], ["Ge", 0.2459, 0.7541, 0.2785], ["Ge", 0.5041, 0.9959, 0.2785], ["Ge", 0.7459, 0.2541, 0.2785], ["Ge", 0.5041, 0.4959, 0.2785], ["Ge", 0.7459, 0.7541, 0.2785], ["Ge", 0.125, 0.375, 0.231], ["Sn", 0.375, 0.125, 0.231], ["Ge", 0.125, 0.875, 0.231], ["Sn", 0.375, 0.625, 0.231], ["Ge", 0.625, 0.375, 0.231], ["Sn", 0.875, 0.125, 0.231], ["Ge", 0.625, 0.875, 0.231], ["Sn", 0.875, 0.625, 0.231], ["Ge", 0.0041, 0.2541, 0.1836], ["Ge", 0.2459, 0.9959, 0.1836], ["Ge", 0.0041, 0.7541, 0.1836], ["Ge", 0.2459, 0.4959, 0.1836], ["Ge", 0.5041, 0.2541, 0.1836], ["Ge", 0.7459, 0.9959, 0.1836], ["Ge", 0.5041, 0.7541, 0.1836], ["Ge", 0.7459, 0.4959, 0.1836], ["Ge", 0.125, 0.125, 0.1392], ["Ge", 0.375, 0.375, 0.1392], ["Ge", 0.125, 0.625, 0.1392], ["Ge", 0.375, 0.875, 0.1392], ["Ge", 0.625, 0.125, 0.1392], ["Ge", 0.875, 0.375, 0.1392], ["Ge", 0.625, 0.625, 0.1392], ["Ge", 0.875, 0.875, 0.1392], ["Ge", 0.0056, 0.9988, 0.0929], ["Ge", 0.2485, 0.2486, 0.095], ["Ge", 0.0011, 0.5043, 0.0938], ["Ge", 0.2409, 0.7549, 0.0958], ["Ge", 0.5035, 0.9969, 0.096], ["Ge", 0.7485, 0.2519, 0.0921], ["Ge", 0.5045, 0.4977, 0.0918], ["Ge", 0.7587, 0.7389, 0.0928], ["Ge", 0.1227, 0.3719, 0.0522], ["Sn", 0.3794, 0.1235, 0.0459], ["Ge", 0.1159, 0.863, 0.0459], ["Sn", 0.3578, 0.6199, 0.0472], ["Ge", 0.628, 0.3735, 0.0431], ["Sn", 0.8758, 0.1243, 0.0413], ["Ge", 0.6175, 0.8597, 0.0546], ["Sn", 0.9056, 0.6391, 0.0334], ["Ge", 0.981, 0.2955, 0.0008], ["Ge", 0.2738, 0.9652, 0.0019], ["Ge", 0.9335, 0.8683, 0.9897], ["Ge", 0.2535, 0.4643, 0.0006], ["Ge", 0.4841, 0.2743, 0.9962], ["Ge", 0.7253, 0.9754, 0.0049], ["Ge", 0.4767, 0.7662, 0.0045], ["Ge", 0.747, 0.438, 0.9784], ["O", 0.464, 0.9196, 0.8347], ["Ti", 0.6146, 0.322, 0.9023], ["O", 0.2763, 0.714, 0.6644], ["Ti", 0.1072, 0.9645, 0.7629], ["O", 0.4457, 0.0075, 0.5876], ["O", 0.158, 0.6617, 0.4801], ["O", 0.2417, 0.0406, 0.9534], ["O", 0.9103, 0.8273, 0.6545], ["O", 0.3034, 0.0978, 0.651], ["O", 0.4641, 0.3235, 0.7922], ["O", 0.4377, 0.2247, 0.5577], ["Ti", 0.1149, 0.9851, 0.9197], ["Ti", 0.212, 0.7318, 0.6061], ["O", 0.5267, 0.4706, 0.8971], ["O", 0.1513, 0.8858, 0.6448], ["O", 0.2576, 0.2389, 0.9049], ["O", 0.8873, 0.7916, 0.9426], ["O", 0.4823, 0.0319, 0.9169], ["O", 0.3844, 0.3904, 0.9928], ["O", 0.2116, 0.8387, 0.5646], ["Ti", 0.9236, 0.69, 0.6257], ["Ti", 0.27, 0.2364, 0.5633], ["Ti", 0.6859, 0.1086, 0.6537], ["Ti", 0.1445, 0.3427, 0.9163], ["O", 0.7915, 0.561, 0.517], ["O", 0.6365, 0.1679, 0.8804], ["O", 0.6677, 0.1483, 0.7106], ["O", 0.6953, 0.3832, 0.5706], ["Ti", 0.0418, 0.7187, 0.7596], ["Ti", 0.5886, 0.6186, 0.9159], ["O", 0.9907, 0.9397, 0.7175], ["O", 0.5388, 0.3504, 0.7084], ["Ti", 0.155, 0.3523, 0.6604], ["O", 0.5013, 0.4381, 0.5057], ["O", 0.6001, 0.9694, 0.659], ["O", 0.1609, 0.782, 0.7309], ["Ti", 0.5808, 0.8039, 0.8496], ["Ti", 0.0005, 0.4842, 0.8285], ["Ti", 0.8474, 0.8623, 0.7132], ["O", 0.3321, 0.507, 0.8354], ["O", 0.0366, 0.3673, 0.7873], ["O", 0.0501, 0.9414, 0.5044], ["O", 0.3773, 0.7362, 0.7999], ["O", 0.7052, 0.2951, 0.7686], ["O", 0.152, 0.2537, 0.7168], ["O", 0.6082, 0.6372, 0.4734], ["O", 0.6537, 0.9445, 0.8688], ["Ti", 0.2645, 0.6159, 0.8055], ["Ti", 0.5492, 0.0908, 0.5534], ["Ti", 0.754, 0.6024, 0.6954], ["O", 0.4166, 0.1501, 0.7306], ["O", 0.8096, 0.0383, 0.911], ["Ti", 0.635, 0.0588, 0.9274], ["O", 0.3312, 0.5718, 0.752], ["O", 0.9862, 0.6364, 0.8551], ["O", 0.6991, 0.7289, 0.8869], ["O", 0.7348, 0.3315, 0.937], ["Ti", 0.7555, 0.1164, 0.7641], ["O", 0.3485, 0.8557, 0.4791], ["O", 0.7149, 0.557, 0.9465], ["Ti", 0.2463, 0.8676, 0.6883], ["Ti", 0.3075, 0.8709, 0.8355], ["O", 0.2014, 0.7409, 0.8416], ["O", 0.5231, 0.1904, 0.6451], ["O", 0.8481, 0.4636, 0.8201], ["O", 0.0462, 0.267, 0.9513], ["O", 0.0457, 0.121, 0.656], ["O", 0.8952, 0.7259, 0.7385], ["O", 0.1138, 0.1421, 0.4652], ["O", 0.7736, 0.9648, 0.7467], ["O", 0.0377, 0.0714, 0.8798], ["O", 0.4157, 0.1456, 0.8503], ["Ti", 0.5474, 0.0652, 0.8428], ["O", 0.5441, 0.991, 0.5076], ["Ti", 0.0383, 0.7769, 0.8575], ["O", 0.9986, 0.9699, 0.5905], ["O", 0.6834, 0.9059, 0.9531], ["O", 0.262, 0.9797, 0.8776], ["O", 0.7308, 0.7964, 0.5083], ["O", 0.0973, 0.835, 0.9065], ["Ti", 0.7095, 0.6723, 0.5444], ["O", 0.9023, 0.1979, 0.7311], ["O", 0.1966, 0.32, 0.6047], ["O", 0.0187, 0.4863, 0.5125], ["Ti", 0.8794, 0.4438, 0.5342], ["O", 0.8939, 0.5915, 0.6685], ["O", 0.9969, 0.3411, 0.6628], ["O", 0.8039, 0.6981, 0.5891], ["O", 0.6175, 0.2248, 0.513], ["O", 0.6642, 0.0961, 0.5894], ["O", 0.5597, 0.5313, 0.7956], ["O", 0.0787, 0.1038, 0.7845], ["O", 0.1023, 0.5893, 0.7869], ["Ti", 0.7835, 0.8537, 0.9076], ["O", 0.6033, 0.1067, 0.7901], ["O", 0.6346, 0.3725, 0.8434], ["O", 0.3818, 0.8693, 0.982], ["Ti", 0.5465, 0.3527, 0.5497], ["Ti", 0.7698, 0.4074, 0.6203], ["Ti", 0.1211, 0.964, 0.5548], ["Ti", 0.4825, 0.4366, 0.8319], ["O", 0.1931, 0.4629, 0.9492], ["O", 0.7088, 0.7635, 0.6919], ["O", 0.8398, 0.0499, 0.6593], ["O", 0.8963, 0.8801, 0.8613], ["O", 0.034, 0.8384, 0.7974], ["O", 0.4917, 0.7112, 0.7166], ["O", 0.0183, 0.9798, 0.9656], ["O", 0.2048, 0.0978, 0.5566], ["Ti", 0.7138, 0.4337, 0.793], ["Ti", 0.4998, 0.672, 0.7715], ["O", 0.61, 0.7604, 0.7946], ["O", 0.2417, 0.302, 0.5122], ["O", 0.6486, 0.1029, 0.9829], ["O", 0.3275, 0.6323, 0.5877], ["O", 0.5717, 0.6146, 0.5633], ["Ti", 0.4658, 0.3445, 0.6588], ["Ti", 0.8921, 0.042, 0.8629], ["O", 0.8403, 0.1123, 0.8137], ["O", 0.7369, 0.5289, 0.7437], ["O", 0.781, 0.2609, 0.6441], ["O", 0.5094, 0.256, 0.9407], ["O", 0.3215, 0.306, 0.6742], ["O", 0.4015, 0.9016, 0.6761], ["Ti", 0.4682, 0.5897, 0.6059], ["Ti", 0.5401, 0.2416, 0.7506], ["Ti", 0.3116, 0.5807, 0.6943], ["O", 0.0642, 0.4063, 0.8713], ["O", 0.4826, 0.4154, 0.6002], ["Ti", 0.4479, 0.0387, 0.6419], ["O", 0.8975, 0.4558, 0.5924], ["Ti", 0.04, 0.2392, 0.7588], ["O", 0.4919, 0.6992, 0.8746], ["Ti", 0.5529, 0.8118, 0.6756], ["Ti", 0.9185, 0.2058, 0.6722], ["O", 0.84, 0.3223, 0.4996], ["O", 0.2102, 0.0083, 0.7184], ["Ti", 0.2826, 0.1544, 0.7036], ["O", 0.5248, 0.7274, 0.6317], ["Ti", 0.997, 0.9738, 0.6474], ["O", 0.4263, 0.5195, 0.6634], ["O", 0.8968, 0.4265, 0.9921], ["O", 0.5266, 0.6884, 0.9605], ["Ti", 0.3449, 0.1037, 0.9002], ["O", 0.0698, 0.6724, 0.6041], ["O", 0.6872, 0.509, 0.6535], ["O", 0.1859, 0.4968, 0.6774], ["O", 0.2438, 0.9385, 0.7931]]}, "structure_after_r2scan": {"lattice_angstrom": [[11.592, 0.0, 0.0], [0.0, 11.592, 0.0], [0.0, 0.0, 31.567]], "sites_fractional": [["Ge", 0.0379, 0.0115, 0.4557], ["Ge", 0.2133, 0.2482, 0.4598], ["Ge", 0.0579, 0.5532, 0.4632], ["Ge", 0.2483, 0.7618, 0.4514], ["Ge", 0.4585, 0.9526, 0.4632], ["Ge", 0.7268, 0.2454, 0.4733], ["Ge", 0.5311, 0.5104, 0.4579], ["Ge", 0.7074, 0.7441, 0.4571], ["Ge", 0.119, 0.3903, 0.4145], ["Sn", 0.3768, 0.1318, 0.4212], ["Ge", 0.1327, 0.8837, 0.4055], ["Sn", 0.3742, 0.6135, 0.4135], ["Ge", 0.642, 0.3741, 0.4156], ["Sn", 0.8551, 0.1114, 0.4236], ["Ge", 0.6007, 0.8726, 0.4114], ["Sn", 0.8802, 0.6371, 0.421], ["Ge", 0.9909, 0.2512, 0.3721], ["Ge", 0.2585, 0.0084, 0.3653], ["Ge", 0.0022, 0.756, 0.3664], ["Ge", 0.244, 0.4915, 0.3651], ["Ge", 0.5084, 0.2563, 0.3698], ["Ge", 0.7382, 0.9918, 0.3682], ["Ge", 0.4967, 0.7448, 0.3646], ["Ge", 0.758, 0.502, 0.3688], ["Ge", 0.125, 0.125, 0.3228], ["Ge", 0.375, 0.375, 0.3228], ["Ge", 0.125, 0.625, 0.3228], ["Ge", 0.375, 0.875, 0.3228], ["Ge", 0.625, 0.125, 0.3228], ["Ge", 0.875, 0.375, 0.3228], ["Ge", 0.625, 0.625, 0.3228], ["Ge", 0.875, 0.875, 0.3228], ["Ge", 0.0041, 0.9959, 0.2785], ["Ge", 0.2459, 0.2541, 0.2785], ["Ge", 0.0041, 0.4959, 0.2785], ["Ge", 0.2459, 0.7541, 0.2785], ["Ge", 0.5041, 0.9959, 0.2785], ["Ge", 0.7459, 0.2541, 0.2785], ["Ge", 0.5041, 0.4959, 0.2785], ["Ge", 0.7459, 0.7541, 0.2785], ["Ge", 0.125, 0.375, 0.231], ["Sn", 0.375, 0.125, 0.231], ["Ge", 0.125, 0.875, 0.231], ["Sn", 0.375, 0.625, 0.231], ["Ge", 0.625, 0.375, 0.231], ["Sn", 0.875, 0.125, 0.231], ["Ge", 0.625, 0.875, 0.231], ["Sn", 0.875, 0.625, 0.231], ["Ge", 0.0041, 0.2541, 0.1836], ["Ge", 0.2459, 0.9959, 0.1836], ["Ge", 0.0041, 0.7541, 0.1836], ["Ge", 0.2459, 0.4959, 0.1836], ["Ge", 0.5041, 0.2541, 0.1836], ["Ge", 0.7459, 0.9959, 0.1836], ["Ge", 0.5041, 0.7541, 0.1836], ["Ge", 0.7459, 0.4959, 0.1836], ["Ge", 0.125, 0.125, 0.1392], ["Ge", 0.375, 0.375, 0.1392], ["Ge", 0.125, 0.625, 0.1392], ["Ge", 0.375, 0.875, 0.1392], ["Ge", 0.625, 0.125, 0.1392], ["Ge", 0.875, 0.375, 0.1392], ["Ge", 0.625, 0.625, 0.1392], ["Ge", 0.875, 0.875, 0.1392], ["Ge", 0.0052, 0.9996, 0.0931], ["Ge", 0.2483, 0.2484, 0.0952], ["Ge", 0.001, 0.504, 0.0951], ["Ge", 0.2406, 0.7546, 0.0962], ["Ge", 0.504, 0.9961, 0.0959], ["Ge", 0.7467, 0.2533, 0.0932], ["Ge", 0.5035, 0.4977, 0.0928], ["Ge", 0.7589, 0.7375, 0.0928], ["Ge", 0.1213, 0.3727, 0.0534], ["Sn", 0.3766, 0.1205, 0.0456], ["Ge", 0.1093, 0.8589, 0.0475], ["Sn", 0.3591, 0.6205, 0.0479], ["Ge", 0.6263, 0.3731, 0.0451], ["Sn", 0.8738, 0.1274, 0.0428], ["Ge", 0.6189, 0.8601, 0.054], ["Sn", 0.9132, 0.6408, 0.0343], ["Ge", 0.9768, 0.2998, 0.0036], ["Ge", 0.2637, 0.9629, 0.0052], ["Ge", 0.9208, 0.8627, 0.9922], ["Ge", 0.2524, 0.465, 0.0031], ["Ge", 0.4836, 0.2749, 0.9996], ["Ge", 0.7272, 0.9821, 0.0072], ["Ge", 0.474, 0.7683, 0.0058], ["Ge", 0.7402, 0.4368, 0.9808], ["O", 0.4592, 0.916, 0.8348], ["Ti", 0.6126, 0.322, 0.9036], ["O", 0.274, 0.7081, 0.6628], ["Ti", 0.1053, 0.9594, 0.7637], ["O", 0.4439, 0.9995, 0.5873], ["O", 0.1535, 0.666, 0.4809], ["O", 0.2305, 0.0333, 0.9557], ["O", 0.9082, 0.8203, 0.654], ["O", 0.3022, 0.0864, 0.652], ["O", 0.4665, 0.3153, 0.7927], ["O", 0.435, 0.216, 0.5576], ["Ti", 0.1069, 0.9732, 0.9221], ["Ti", 0.2161, 0.7149, 0.6048], ["O", 0.527, 0.4704, 0.896], ["O", 0.1438, 0.8831, 0.6475], ["O", 0.2512, 0.2321, 0.9087], ["O", 0.8787, 0.7875, 0.9439], ["O", 0.471, 0.0386, 0.9248], ["O", 0.3837, 0.3906, 0.9984], ["O", 0.2182, 0.8329, 0.568], ["Ti", 0.924, 0.6821, 0.6251], ["Ti", 0.2683, 0.2314, 0.5624], ["Ti", 0.6874, 0.0975, 0.6532], ["Ti", 0.1408, 0.3403, 0.9185], ["O", 0.7948, 0.5463, 0.5153], ["O", 0.6275, 0.1653, 0.8821], ["O", 0.6652, 0.1398, 0.7106], ["O", 0.6881, 0.3712, 0.5711], ["Ti", 0.0407, 0.7144, 0.7592], ["Ti", 0.5808, 0.6193, 0.9171], ["O", 0.9893, 0.9269, 0.7201], ["O", 0.5388, 0.3438, 0.7083], ["Ti", 0.1563, 0.3442, 0.6605], ["O", 0.4962, 0.4333, 0.5055], ["O", 0.5992, 0.9591, 0.6589], ["O", 0.1651, 0.7742, 0.7319], ["Ti", 0.5739, 0.8007, 0.8502], ["Ti", 0.0002, 0.4782, 0.8286], ["Ti", 0.8463, 0.8542, 0.7127], ["O", 0.3326, 0.5026, 0.8347], ["O", 0.0376, 0.3591, 0.7882], ["O", 0.0606, 0.9323, 0.5033], ["O", 0.3736, 0.7311, 0.7989], ["O", 0.705, 0.286, 0.7688], ["O", 0.1539, 0.2456, 0.7174], ["O", 0.6087, 0.6335, 0.4772], ["O", 0.6392, 0.9428, 0.8724], ["Ti", 0.2628, 0.6097, 0.8047], ["Ti", 0.5477, 0.0831, 0.553], ["Ti", 0.7537, 0.5908, 0.6936], ["O", 0.4161, 0.1416, 0.7319], ["O", 0.8057, 0.033, 0.9101], ["Ti", 0.6271, 0.055, 0.9292], ["O", 0.3268, 0.5647, 0.7512], ["O", 0.9808, 0.6292, 0.8558], ["O", 0.6896, 0.7269, 0.8891], ["O", 0.7357, 0.3379, 0.9368], ["Ti", 0.7538, 0.1068, 0.7638], ["O", 0.343, 0.8588, 0.4806], ["O", 0.6983, 0.5603, 0.9531], ["Ti", 0.245, 0.8618, 0.6885], ["Ti", 0.3039, 0.8621, 0.8374], ["O", 0.1995, 0.7324, 0.8426], ["O", 0.5202, 0.1813, 0.6458], ["O", 0.8474, 0.4551, 0.82], ["O", 0.0363, 0.272, 0.9529], ["O", 0.0432, 0.1109, 0.6567], ["O", 0.8942, 0.7178, 0.7384], ["O", 0.1047, 0.1441, 0.4693], ["O", 0.7708, 0.9554, 0.7463], ["O", 0.0344, 0.0625, 0.882], ["O", 0.4089, 0.1363, 0.8527], ["Ti", 0.543, 0.0628, 0.8428], ["O", 0.5441, 0.9827, 0.5083], ["Ti", 0.0343, 0.7692, 0.8578], ["O", 0.0016, 0.9618, 0.5886], ["O", 0.6816, 0.9077, 0.9552], ["O", 0.2589, 0.9657, 0.8809], ["O", 0.7348, 0.7869, 0.5104], ["O", 0.0896, 0.8229, 0.9077], ["Ti", 0.7116, 0.6567, 0.5424], ["O", 0.9011, 0.1891, 0.7315], ["O", 0.1947, 0.3115, 0.6051], ["O", 0.0258, 0.4805, 0.5111], ["Ti", 0.8894, 0.4328, 0.5321], ["O", 0.896, 0.5839, 0.668], ["O", 0.9974, 0.332, 0.6654], ["O", 0.8052, 0.6795, 0.5884], ["O", 0.6156, 0.2188, 0.5129], ["O", 0.6618, 0.0863, 0.5904], ["O", 0.5592, 0.5267, 0.7941], ["O", 0.0724, 0.0982, 0.7855], ["O", 0.0984, 0.5843, 0.7871], ["Ti", 0.7777, 0.8513, 0.9093], ["O", 0.6013, 0.0993, 0.7903], ["O", 0.6346, 0.37, 0.8429], ["O", 0.3719, 0.868, 0.9859], ["Ti", 0.5428, 0.3434, 0.5477], ["Ti", 0.7701, 0.394, 0.6182], ["Ti", 0.1272, 0.9553, 0.5537], ["Ti", 0.4838, 0.4323, 0.8309], ["O", 0.1948, 0.4574, 0.9509], ["O", 0.7065, 0.7506, 0.6915], ["O", 0.8375, 0.0382, 0.6604], ["O", 0.8895, 0.872, 0.8618], ["O", 0.0308, 0.8309, 0.798], ["O", 0.4865, 0.7055, 0.7166], ["O", 0.0113, 0.9704, 0.968], ["O", 0.207, 0.0911, 0.5569], ["Ti", 0.7141, 0.4257, 0.7923], ["Ti", 0.4987, 0.6683, 0.7715], ["O", 0.6073, 0.7565, 0.7952], ["O", 0.2404, 0.2989, 0.5126], ["O", 0.6478, 0.1051, 0.9832], ["O", 0.3276, 0.6143, 0.5864], ["O", 0.5755, 0.599, 0.5642], ["Ti", 0.4658, 0.3342, 0.6581], ["Ti", 0.8904, 0.0332, 0.863], ["O", 0.8352, 0.1017, 0.8138], ["O", 0.7379, 0.5194, 0.7425], ["O", 0.7816, 0.2493, 0.6438], ["O", 0.512, 0.2682, 0.944], ["O", 0.3213, 0.2967, 0.6741], ["O", 0.4011, 0.8928, 0.676], ["Ti", 0.4699, 0.5758, 0.6053], ["Ti", 0.5411, 0.2348, 0.7498], ["Ti", 0.3127, 0.5748, 0.6935], ["O", 0.0655, 0.4053, 0.8721], ["O", 0.4785, 0.4043, 0.6004], ["Ti", 0.4473, 0.0296, 0.6415], ["O", 0.9, 0.4358, 0.5907], ["Ti", 0.0397, 0.233, 0.7585], ["O", 0.4833, 0.6969, 0.8738], ["Ti", 0.5519, 0.8021, 0.6749], ["Ti", 0.9185, 0.1972, 0.6726], ["O", 0.8435, 0.3079, 0.5015], ["O", 0.2114, 0.0002, 0.7205], ["Ti", 0.2835, 0.1459, 0.7043], ["O", 0.5223, 0.7155, 0.6318], ["Ti", 0.9964, 0.9639, 0.6449], ["O", 0.4283, 0.5118, 0.6639], ["O", 0.8898, 0.4307, 0.9961], ["O", 0.5105, 0.6949, 0.9585], ["Ti", 0.3352, 0.0955, 0.9025], ["O", 0.0707, 0.6621, 0.6046], ["O", 0.6894, 0.4958, 0.6525], ["O", 0.1875, 0.4893, 0.6772], ["O", 0.2358, 0.9337, 0.7968]]}, "definitions": "The barrier for holes is the channel's valence edge less the insulator's, and that for electrons is the insulator's conduction edge less the channel's. By our own rule, the glass's valence edge passes over one filled level for every 20 anions, which in oxides usually puts it 0.2 to 0.7 eV under the highest, and with nitrogen can put it further. Its conduction edge passes over up to as many empty levels that are spread over fewer than ten atoms.", "notes_on_the_results": {"caveats": ["The channel has next to no gap in this calculation, and any that the real one has would lower the barrier for electrons."]}, "run_times": ["r²SCAN and HSE06 on the channel's crystal in our DFT code (8 atoms): 55 s on 16 vCPUs (Intel Xeon).", "melt, quench and vibrations of the glass with PET-MAD, 6 runs (105 atoms): 1,273 to 3,228 s each on 4 vCPUs (AMD EPYC, Intel Xeon).", "r²SCAN relaxation of the glass in our DFT code, 6 runs (105 atoms): 143 to 1,404 s each on 16 vCPUs (AMD EPYC, Intel Xeon).", "levels of the glass in our DFT code, once with HSE06 and twice with dielectric-dependent PBE0, 6 runs (105 atoms): 282 to 732 s each on 16 vCPUs (AMD EPYC).", "melt and quench of the insulator on the channel with PET-MAD, 10 runs (236 atoms): 845 to 1,771 s each on 16 vCPUs (AMD EPYC, Intel Xeon).", "r²SCAN relaxation of the stack in our DFT code, 10 runs (236 atoms): 274 to 532 s each on 16 vCPUs (AMD EPYC, Intel Xeon)."]}